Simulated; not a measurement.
{"material": "P6₃/mmc Cr₂AlC(0001) on P6/mmm LaCu₂(0001)", "family": "joints between two conductors", "design": {"substrate": "LaCu2", "film": "Cr2AlC", "fit": 1}, "method": "One abrupt interface between two stoichiometric slabs in vacuum, at 0 K, with the film strained to the substrate. Indices are on the axes of each space group's standard setting. Each crystal was relaxed beforehand in r²SCAN+rVV10 in VASP. The learned potential PET-MAD ranked its faces and endings, and with D3 chose the arrangement, and but for magnetic metals and some other magnets set the film's thinning and inner displacements and each slab's far face, which DFT holds as they are. r²SCAN+rVV10 in our DFT code (PAW, 480 eV, dipole correction) relaxed up to 6 Å on each side of the interface, and the same atoms of each slab alone, for up to three pairs of endings. The values are those of the pair with the highest work of separation less the cost of its two cuts, which is the potential's less what the bare slabs gain in DFT.", "check_against_measurements": {"summary": "The works were compared with published values for 30 pairs. The 6 pairs of solid elements, whose values rest on estimated surface energies, were 0.27 J/m² off (root mean square), but the 24 of a metal on a carbide, nitride or boride, mostly measured as liquid drops and then raised by 28% (the median by which the solid metals' calculated surface energies exceed their liquids' measured surface tensions), were 1.3 J/m² too high on average, and their differences hardly beat predicting none (1.15 against 1.26 J/m²). The work functions of 41 faces, nearly all of elements, were 0.31 eV off, and 0.11 eV too low on average. Works between other compounds, and the distance, are unchecked. About a fifth of the library was added after this comparison: most of its magnets, ordered alloys and semimetals, every crystal of over 24 atoms, and those with Pr, Nd or a noble gas.", "properties": {"work of separation": {"bar": "missed, with an error in a change of 1.18 J/m², against a bar of 0.45 and 1.44 for predicting no change", "least_change_taken_as_resolved": "1.45 J/m²"}, "contact potential": {"bar": "missed, with an error in a change of 0.41 eV, against a bar of 0.30 and 0.82 for predicting no change", "least_change_taken_as_resolved": "0.45 eV"}}}, "warnings": ["Cr₂AlC is taken to have no magnetic order, and so has no spin here, whether or not r²SCAN would give it a moment.", "Nothing tests how far the two crystals would react in time, or whether this interface could be grown. Other faces, endings or oxygen contents can give very different values."], "substrate": {"formula": "LaCu2", "space_group": "P6/mmm", "lattice_lengths_A": [4.283, 4.283, 3.848], "face": "(0001)", "cells_in_the_ending": 1, "outer_planes_before_relaxing": "Cu₂, La at 1.9 Å", "on_the_relaxed_bare_face": "each element's outermost atom lies at a depth of 0.0 Å for Cu and 1.8 Å for La", "bare_work_function_eV": 4.33}, "film": {"formula": "Cr2AlC", "space_group": "P6_3/mmc", "lattice_lengths_A": [2.824, 2.824, 12.603], "face": "(0001)", "cells_in_the_ending": 1, "outer_planes_before_relaxing": "Cr, C at 1.1 Å, Cr at 2.1 Å", "on_the_relaxed_bare_face": "each element's outermost atom lies at a depth of 0.0 Å for Cr, 1.0 Å for C and 4.2 Å for Al", "note": "The lattice lengths are the unstrained crystal's, and the bare levels the strained film's.", "bare_work_function_eV": 4.74}, "fit": "7 cells of Cr₂AlC(0001) on 3 of LaCu₂(0001), with [1-540] along [1-100], in 47.7 Å² and 83 atoms; the film is strained by −0.7% and −0.7% in the plane and +0.3% along its normal", "values": {"work_of_separation_J_per_m2": 3.76, "shortest_distance_across_A": 2.37, "contact_potential_eV": 0.42}, "standard_errors": {}, "definitions": {"work_of_separation_J_per_m2": "The energy to part the interface into two relaxed slabs, with the film still strained.", "shortest_distance_across_A": "The shortest distance between an atom of the substrate and one of the film.", "contact_potential_eV": "The film's work function less the substrate's, on the bare faces that join."}, "search": ["the learned potential PET-MAD, with D3's dispersion, relaxed 32 placings of 4 pairs of endings, and has a work of separation of 3.79 J/m² for this one", "LaCu₂ ends, before relaxing and in one cell of its face, in Cu₂, La at 1.9 Å", "Cr₂AlC ends, before relaxing and in one cell of its face, in Cr, C at 1.1 Å, Cr at 2.1 Å"], "other_endings": ["in the same DFT with Cr₂AlC ending in Al, Cr at 2.1 Å, which ranks 0.53 J/m² behind: contact potential +0.16 eV and work of separation 3.17 J/m², with a bare work function of 4.49 eV for Cr₂AlC and Al–Cu nearest across (its joined cell's furthest atom, of Cu, moved 0.50 Å)", "in the same DFT with LaCu₂ ending in La, Cu₂ at 1.9 Å, which ranks 1.26 J/m² behind: contact potential +2.00 eV and work of separation 2.50 J/m², with a bare work function of 2.75 eV for LaCu₂ and Cr–La nearest across (its joined cell's furthest atom, of Cr, moved 0.11 Å)"], "bonding": "shortest distance across 2.37 Å (Cr–Cu, the film's atom first); contacts within 1.17 times their covalent radii and 0.7 Å of both atoms' shortest: Cr–Cu 25.2 per nm² at 2.37–2.55 Å, Cr–La 2.1 per nm² at 3.63 Å", "structure": {"cell_A": [[0.0, 7.419, 0.0], [-6.425, -3.709, 0.0], [0.0, 0.0, 35.84]], "symbols": "La Cu Cu La Cu Cu La Cu Cu La Cu Cu La Cu Cu La Cu Cu La Cu Cu La Cu Cu La Cu Cu Al Cr C Cr Al Cr C Cr Al Cr C Cr Al Cr C Cr Al Cr C Cr Al Cr C Cr Al Cr C Cr Al Cr C Cr Al Cr C Cr Al Cr C Cr Al Cr C Cr Al Cr C Cr Al Cr C Cr Al Cr C Cr", "substrate_atoms": 27, "positions_from_the_learned_potential_A": [[-4.28, -0.01, 7.07], [-4.28, 2.47, 8.7], [-2.14, 1.23, 8.7], [-4.29, -0.01, 10.66], [-4.3, 2.48, 12.56], [-2.15, 1.24, 12.56], [-4.3, 0.01, 14.39], [-4.02, 2.47, 16.1], [-2.08, 0.97, 16.12], [-6.42, 3.7, 7.07], [-6.42, -1.24, 8.7], [-4.28, 4.94, 8.7], [-0.01, 7.41, 10.66], [-0.02, 2.47, 12.57], [-4.29, -2.48, 12.56], [-0.02, 0.01, 14.45], [-0.15, 2.74, 16.1], [-4.59, -2.4, 16.11], [-2.14, 3.7, 7.07], [-2.14, 6.18, 8.7], [-6.42, 1.23, 8.7], [-2.15, 3.7, 10.66], [-2.15, -1.23, 12.56], [-0.02, 4.95, 12.57], [-2.17, 3.72, 14.44], [-2.32, 5.95, 16.11], [-6.26, 1.47, 16.11], [-4.62, -1.58, 28.77], [-6.15, -2.11, 26.59], [-5.84, -0.52, 25.53], [-4.61, -1.58, 24.44], [-6.13, -2.11, 22.34], [-4.6, -1.56, 20.2], [-5.82, -0.52, 19.08], [-6.18, -2.17, 18.11], [-0.03, 0.01, 28.77], [-1.56, -0.52, 26.59], [-1.25, 1.07, 25.53], [-0.03, 0.01, 24.44], [-1.57, -0.51, 22.34], [-0.02, 0.01, 20.26], [-1.27, 1.08, 19.19], [-1.49, -0.52, 18.11], [-3.7, 3.19, 28.77], [-5.23, 2.65, 26.59], [-4.92, 4.25, 25.53], [-3.7, 3.18, 24.44], [-5.23, 2.64, 22.34], [-3.71, 3.16, 20.25], [-4.91, 4.26, 19.19], [-5.26, 2.72, 18.11], [-1.87, 5.31, 28.77], [-3.39, 4.77, 26.59], [-3.09, -1.05, 25.53], [-1.86, 5.3, 24.44], [-3.4, 4.78, 22.33], [-1.88, 5.34, 20.25], [-3.09, -1.03, 19.08], [-3.36, 4.73, 18.11], [-5.54, 1.07, 28.77], [-0.64, 4.24, 26.59], [-0.33, 5.84, 25.53], [-5.53, 1.06, 24.44], [-0.63, 4.25, 22.33], [-5.52, 1.05, 20.2], [-0.33, 5.82, 19.19], [-0.7, 4.25, 18.11], [-2.78, 0.54, 28.77], [-4.31, 0.0, 26.59], [-4.0, 1.6, 25.53], [-2.78, 0.54, 24.44], [-4.31, 0.01, 22.33], [-2.8, 0.54, 20.2], [-4.02, 1.59, 19.08], [-4.31, 0.01, 17.94], [-0.95, 2.66, 28.77], [-2.47, 2.12, 26.59], [-2.17, 3.72, 25.53], [-0.94, 2.65, 24.44], [-2.47, 2.12, 22.33], [-0.91, 2.67, 20.25], [-2.17, 3.72, 19.23], [-2.44, 2.19, 18.11]], "relaxed_positions_A": [[-4.28, -0.01, 7.07], [-4.28, 2.47, 8.7], [-2.14, 1.23, 8.7], [-4.29, -0.01, 10.66], [-4.3, 2.47, 12.54], [-2.16, 1.24, 12.54], [-4.3, 0.0, 14.47], [-3.99, 2.44, 16.2], [-2.03, 0.96, 16.2], [-6.42, 3.7, 7.07], [-6.42, -1.24, 8.7], [-4.28, 4.94, 8.7], [-0.01, 7.41, 10.66], [-0.01, 2.47, 12.54], [-4.29, -2.47, 12.54], [-0.02, 0.0, 14.42], [-0.14, 2.78, 16.2], [-4.62, -2.44, 16.2], [-2.14, 3.7, 7.07], [-2.14, 6.18, 8.7], [-6.42, 1.23, 8.7], [-2.15, 3.7, 10.66], [-2.16, -1.23, 12.54], [-0.01, 4.94, 12.54], [-2.16, 3.71, 14.42], [-2.36, 5.93, 16.2], [-6.26, 1.5, 16.2], [-4.62, -1.58, 28.82], [-6.14, -2.11, 26.64], [-5.84, -0.52, 25.57], [-4.61, -1.58, 24.48], [-6.13, -2.1, 22.4], [-4.61, -1.56, 20.28], [-5.83, -0.53, 19.17], [-6.17, -2.16, 18.2], [-0.03, 0.01, 28.82], [-1.56, -0.52, 26.64], [-1.25, 1.07, 25.57], [-0.02, 0.01, 24.48], [-1.56, -0.51, 22.4], [-0.02, 0.01, 20.35], [-1.26, 1.07, 19.26], [-1.5, -0.52, 18.2], [-3.7, 3.19, 28.82], [-5.23, 2.66, 26.64], [-4.92, 4.25, 25.57], [-3.7, 3.19, 24.48], [-5.22, 2.65, 22.4], [-3.7, 3.17, 20.33], [-4.92, 4.26, 19.26], [-5.25, 2.71, 18.2], [-1.87, 5.31, 28.82], [-3.39, 4.78, 26.64], [-3.09, -1.05, 25.57], [-1.86, 5.31, 24.48], [-3.4, 4.78, 22.4], [-1.87, 5.32, 20.33], [-3.08, -1.05, 19.17], [-3.37, 4.74, 18.2], [-5.54, 1.07, 28.82], [-0.64, 4.25, 26.64], [-0.33, 5.84, 25.57], [-5.53, 1.07, 24.48], [-0.63, 4.25, 22.4], [-5.52, 1.05, 20.28], [-0.32, 5.83, 19.26], [-0.68, 4.26, 18.2], [-2.78, 0.54, 28.82], [-4.31, 0.01, 26.64], [-4.0, 1.6, 25.57], [-2.78, 0.54, 24.48], [-4.31, 0.01, 22.4], [-2.8, 0.53, 20.28], [-4.01, 1.6, 19.17], [-4.31, 0.01, 18.11], [-0.95, 2.66, 28.82], [-2.47, 2.13, 26.64], [-2.17, 3.72, 25.57], [-0.94, 2.66, 24.48], [-2.47, 2.12, 22.4], [-0.92, 2.66, 20.33], [-2.16, 3.72, 19.28], [-2.44, 2.16, 18.2]], "largest_force_eV_per_A": 0.056}, "run_times": ["structure search with the learned potential PET-MAD and D3 (83 atoms): 191 s on 16 vCPUs (AMD EPYC).", "r²SCAN+rVV10 relaxation of a slab in our DFT code, 4 runs (27 to 83 atoms): 132 to 2,015 s each on 16 vCPUs (AMD EPYC, Intel Xeon).", "r²SCAN+rVV10 single point of a slab in our DFT code, 4 runs (27 to 83 atoms): 110 to 1,026 s each on 16 vCPUs (AMD EPYC).", "r²SCAN+rVV10 relaxation of a slab in our DFT code, 3 runs (56 to 83 atoms): 69 to 479 s each on 16 vCPUs (AMD EPYC, Intel Xeon).", "r²SCAN+rVV10 single point of a slab in our DFT code, 3 runs (56 to 83 atoms): 41 to 207 s each on 16 vCPUs (AMD EPYC)."]}